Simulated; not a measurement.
{"formula": "La3FeAg", "space_group": "C2/m", "property": "orbital make-up of the electronic states", "method": {"name": "r²SCAN, with Löwdin's projections of the states", "program": "our DFT code", "known_error": "In our tests on 61 crystals, our DFT code and VASP agreed within 0.05 eV on a centre and 1 point on a share nine times in ten, but another choice of orbitals often changes a share by 10 to 60% of itself, and typically moves a centre by 0.1 eV, or by 0.3 for an early metal's d and 0.7 for a metal's p."}, "notes": ["Our DFT code projects the states on free atoms' orbitals, made orthogonal by Löwdin's method, and our own script averages over energy, so counts and shares are approximate.", "A shell's centre is the mean energy of the middle 80% of its filled states, over all its element's atoms, and its marks are the means around their 10% and 90% points. Its count includes its share of the bonds, so a formally empty shell has one too.", "Energies are from the Fermi level, and states are counted down to −12 eV, or −17 for La 5d. A shell may have gaps between its marks, so its centre is a mean and needn't be a level. Weight in a distant band can pull a mark far out, and the centre too.", "Densities of states are of both spins, and are converged to about 5%, except beside narrow peaks and in dips. Those at the Fermi level are averaged over about 0.1 eV, so beside a steep edge they take in its tail.", "The rest of the states lies in shells that aren't named, such as most elements' outer s, or in no orbital, as between the atoms. Most metals' empty p shells aren't projected on, so their neighbours' counts and shares take in part of that weight.", "The d shell of La is wide enough to take in part of the neighbours' states, so its weight in the filled states and at the Fermi level can be too high.", "The f shell of La is empty in the free atom, so its count is mixed in from other states, and its weight in the filled states and at the Fermi level depends much on the projection.", "The remaining notes are on the crystal's structure and ground state.", "r²SCAN puts the magnetic metals Cr, Fe and Co too low in energy beside many of their compounds, so one that has been made can seem unstable, most of all where that element is among its competing phases.", "r²SCAN can give a metal moments that are too large, or that the real one lacks, and can choose the wrong order."], "values": {"filled_shells": {"La 5d": {"electrons_per_atom": 2.3, "centre_eV": -1.3, "lower_mark_eV": -3.5, "upper_mark_eV": -0.3}, "La 4f": {"electrons_per_atom": 0.1, "centre_eV": -1.11, "lower_mark_eV": -3.8, "upper_mark_eV": -0.2}, "Fe 3d": {"electrons_per_atom": 6.7, "centre_eV": -2.32, "lower_mark_eV": -3.6, "upper_mark_eV": -0.7}, "Ag 4d": {"electrons_per_atom": 9.7, "centre_eV": -5.2, "lower_mark_eV": -5.5, "upper_mark_eV": -4.9}}, "states_at_the_fermi_level_per_eV_per_atom": 0.86, "mean_states_per_eV_per_atom_in_ranges_from_the_fermi_level": {"−1.5 to 0 eV": 1.04, "−0.3 to 0 eV": 0.89, "0 to 0.3 eV": 1.06, "0 to 1.5 eV": 1.42}, "shares_at_the_fermi_level_percent": {"La 5d": 64, "Fe 3d": 12, "La 4f": 7, "Ag 4d": 1, "the rest": 16}, "states_at_the_fermi_level_per_eV_per_atom_of_its_element": {"La 5d": 0.92, "La 4f": 0.096, "Fe 3d": 0.51, "Ag 4d": 0.034}}, "structure": {"cell": {"a": 16.741, "b": 4.055, "c": 8.723, "beta": 95.82}, "sites": [["La", "4i", 0.0596, 0, 0.3063], ["La", "4i", 0.2374, 0, 0.6909], ["La", "4i", 0.3982, 0, 0.0532], ["Fe", "4i", 0.2229, 0, 0.0469], ["Ag", "4i", 0.4137, 0, 0.4239]], "relaxed_in": "r²SCAN", "starting_structure": "a calculated one from the Alexandria database"}, "ground_state": {"method": "r²SCAN", "program": "our DFT code", "energy_above_hull_meV_per_atom": 93, "magnetic_order": "ferromagnetic"}, "notes_on_the_results": {"notes": ["Within 1.5 eV of the Fermi level the density of states, per eV and atom and averaged over about 0.1 eV, is highest (1.97) at the upper end of that range. Within 1.5 eV of the Fermi level it is lowest (0.83) at −0.05 eV."]}, "run_times": {"this_property": ["Our DFT code, r²SCAN single point with density of states (10 atoms, 324 k-points, 2,312-point k-mesh for the density of states, spin-polarised): 4.0 min on 16 vCPUs (AMD EPYC)."]}}